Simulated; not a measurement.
{"molecule": "GeMeCl", "what": "The cross section and rate for the ionisation of chloro(methyl)germanium by electrons, with its polarisability, in the gas", "formula": "CH3ClGe", "ligands": {"Me": "methyl"}, "about": "Each species is calculated as one molecule in vacuum, in its lowest form found. Molecules are chosen to fill series, and some have never been made.", "series": ["The ions of MMeCl, in the gas", "The ions of GeClX, in the gas", "The ions of GeMeX, in the gas", "The ions of GeHₙMeCl, in the gas", "The ions of GeMeₙCl, in the gas", "The ions of GeMe₂₋ₙClₙ, in the gas", "The ions of GeMeClₙ, in the gas"], "method": {"structure": "The lowest form found of the neutral, a singlet, from starts that the learned potential OrbMol-v2 proposed. It was relaxed in ωB97X-D3(BJ), in PySCF.", "cross_section": "The binary-encounter-Bethe (BEB) model of Kim and Rudd (Phys. Rev. A 50, 3954), a formula with no fitted constant, on the binding and kinetic energies of Hartree–Fock orbitals from PySCF 2.15.1. Those are in def2-TZVP. The level with the largest share (95%) of the orbital that ωB97X-D3(BJ)'s ion lacks is moved to ωB97M-V's vertical ionisation energy, as is any that lies above that, and the others keep Hartree–Fock's energies, which are often too deep. The rates depend strongly on those levels, so they're rougher than the peak. It's the total over all the ions that a collision gives, but leaves out excitation followed by autoionisation. Orbitals of like energies are listed together. Atoms beyond Ne have that basis uncontracted, and SBKJC core potentials, after Huo and Kim (Chem. Phys. Lett. 319, 576). Ionisation from those cores is left out.", "on_G₀W₀'s_levels": "The same sum, on ωB97X-D3(BJ)'s orbitals in that basis, with their binding energies from PySCF's G₀W₀ (density-fitted, by analytic continuation), and with no level moved. Each estimates a band of the photoelectron spectrum, without spin–orbit coupling, though beyond about 20 eV a real band often breaks up into satellites. Levels that DFT puts deeper than 40 eV only keep DFT's energies, and are marked so. A level's make-up is Löwdin's, in the free atoms' orbitals.", "dipole_and_polarisability": "ωB97M-V without its VV10 term, in PySCF, with all electrons in x2c-TZVPPall and diffuse functions. The polarisability is the electronic part alone, from the dipole in small static fields."}, "checks_against_measurements": ["On 13 measured peak cross sections of main-group molecules (etchants, CO2 and halides of Si, Ga, Ge and Sn), BEB on Hartree–Fock's levels is off by a mean of 1.54 Å² (20.6%), and it misses the limits that were set beforehand (20% in values, 50% in their differences, and 85% of those with the right sign). Its mean signed error is -9.8%, and its largest is 3.71 Å². Its differences between related molecules are 38% off, and 10 of the 11 that are clearly not zero have the right sign. On those 13, BEB on G₀W₀'s levels is off by 22.7%, and misses the limits too. On 7 more (alcohols, oxides of nitrogen and C2H2), which are too few to judge, the two are off by 12.5% and 20.6%, or 16.1% and 19.5% with a rough value for SiMe4.", "The rates, and the cross sections away from the peak, aren't checked.", "On 240 measured photoelectron bands up to 20 eV, of 50 small closed-shell molecules with no metal (matched in order), G₀W₀ is off by a mean of 0.24 eV (1.6%) and at most 1.0 eV, which passes the limit of 3% that was set beforehand. On 58 measured first bands of closed shells, many with heavy atoms, G₀W₀ is off by a mean of 0.15 eV (1.3%) and at most 0.5 eV, which passes the limit of 3% that was set beforehand. Radicals' aren't checked.", "On 16 measured polarisabilities (of hydrides, halides, three metallocenes and OsO4), ωB97M-V is off by a mean of 0.31 Å³ (3.6%), which passes the limit of 6% that was set beforehand, as do its trends. It had no case like this one, so this counts as unchecked."], "vertical_ionisation_energy_eV": {"ωB97M-V": 9.12, "PBE0-D3(BJ)": 9.01, "r²SCAN-D4": 8.95, "B2GP-PLYP-D3(BJ)": 9.09, "CCSD(T)": 9.22}, "Hartree–Fock_orbitals_[binding_eV,kinetic_eV,electrons]": [[9.3, 19.4, 2, "moved to the ionisation energy"], [12.2, 22.5, 4], [12.9, 22.4, 2], [15.4, 24.7, 4], [17.6, 15.7, 2], [25.8, 31.3, 2], [29.0, 13.9, 2], [305.3, 435.9, 2]], "BEB_cross_section_Å²": {"10 eV": 0.192, "12 eV": 0.631, "15 eV": 1.91, "20 eV": 4.32, "30 eV": 7.42, "50 eV": 9.61, "70 eV": 9.83, "100 eV": 9.26, "200 eV": 6.99, "500 eV": 3.94, "1000 eV": 2.35}, "its_peak": {"eV": 64, "Å²": 9.85}, "BEB_rate_coefficient_for_Maxwellian_electrons_m³_per_s": {"kT = 2 eV": {"value": 3.6e-16, "with_the_methods'_highest_and_lowest_ionisation_energies": [3.5e-16, 4e-16]}, "kT = 3 eV": {"value": 2.7e-15, "with_the_methods'_highest_and_lowest_ionisation_energies": [2.6e-15, 2.8e-15]}, "kT = 5 eV": {"value": 1.6e-14, "with_the_methods'_highest_and_lowest_ionisation_energies": [1.6e-14, 1.6e-14]}, "kT = 10 eV": {"value": 7.6e-14, "with_the_methods'_highest_and_lowest_ionisation_energies": [7.5e-14, 7.8e-14]}}, "on_G₀W₀'s_levels": {"G₀W₀_levels_[binding_eV,kinetic_eV,electrons,make-up]": [[9.2, 21.2, 2, "34% Ge 4p, 21% C 2p"], [11.6, 22.4, 4, "86% Cl 3p"], [12.3, 22.8, 2, "57% Cl 3p, 23% C 2p"], [14.6, 24.9, 4, "57% C 2p, 35% H 1s"], [16.5, 15.8, 2, "47% Ge 4s, 21% Cl 3p"], [22.6, 31.6, 2, "49% C 2s, 35% H 1s"], [24.6, 13.9, 2, "82% Cl 3s"], [279.3, 435.5, 2, "99% C 1s", "DFT's"]], "BEB_cross_section_Å²": {"10 eV": 0.156, "12 eV": 0.652, "15 eV": 2.16, "20 eV": 4.84, "30 eV": 8.22, "50 eV": 10.5, "70 eV": 10.7, "100 eV": 9.99, "200 eV": 7.5, "500 eV": 4.21, "1000 eV": 2.5}, "its_peak": {"eV": 62, "Å²": 10.7}, "BEB_rate_coefficient_for_Maxwellian_electrons_m³_per_s": {"kT = 2 eV": 3.8e-16, "kT = 3 eV": 2.9e-15, "kT = 5 eV": 1.8e-14, "kT = 10 eV": 8.4e-14}, "agreement": "Its first level, at 9.22 eV, is 1% above ωB97M-V's vertical ionisation energy. Its peak is 9% above that on Hartree–Fock's levels, and its rate at kT = 3 eV is 9% above theirs."}, "in_ωB97M-V": {"dipole_moment_D": 2.35, "mean_polarisability_Å³": 9.16}, "atoms_in_ωB97X-D3(BJ)_Å": "Ge 0.000 0.000 0.000; C -0.260 1.143 -1.592; H -1.315 1.370 -1.761; H 0.151 0.639 -2.473; H 0.298 2.075 -1.463; Cl 2.183 -0.122 -0.168", "run_times": ["ωB97X-D3(BJ) relaxations of a neutral species, with its vibrations, and its single points in four functionals and with spin–orbit coupling, and its ions at that structure, its Hartree–Fock orbitals and its dipole in small fields, in PySCF (6 atoms): 426 s on 4 vCPUs (AMD EPYC).", "ωB97X-D3(BJ) single points of a neutral and its cation, with the neutral's Hartree–Fock orbitals and G0W0 levels, in PySCF (6 atoms): 31 s on 4 vCPUs (Intel Xeon)."]}